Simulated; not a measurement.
{"step": "Rh(CO)4* → Rh(CO)3* + CO*", "covered_by": "CO*, 4 in the cell, or 4.0 a nm²", "face": "Rh(111)", "about": "Part of a network of reactions for the thermal atomic layer deposition of Rh on itself. The slab was cut from the crystal at rev-vdW-DF2's lattice (a = 3.811 Å), and is 6.6 Å thick, with its lowest 50% of atoms held. In rev-vdW-DF2's tests of this slab with Cl, CO and an adatom, a finer k-mesh than the energies' moved an energy of adsorption by up to 0.01 eV (0.6%), a wider cell (where the site was the same) by 0.04 eV (2.1%), and more held layers by 0.06 eV (3.0%), where the percentages are of those energies' mean size. The clean slab has no moment in rev-vdW-DF2, but r²SCAN+rVV10 has a magnetic state that is 3 meV an atom lower, which isn't used.", "method": "Plane-wave PAW DFT in our DFT code. rev-vdW-DF2 made the structures and vibrations, from starts that learned potentials proposed, and r²SCAN+rVV10, optB88-vdW and RPBE are single points on those structures. optB88-vdW is close kin to rev-vdW-DF2, so their agreement shows little. RPBE has no dispersion, so it binds large fragments too weakly, to the slab and to each other. A star marks what is adsorbed. Energies are electronic, with no zero-point energy unless they say so. PET-MAD ran with D3 dispersion. The slab is Rh64, with its lowest 32 atoms held, in a cell of 1.01 nm² by 25 Å, with a dipole correction. Its k-mesh is 2×2 shifted for structures and 3×3 shifted for energies, which are extrapolated from a Gaussian smearing of 0.2 eV. Each energy had a search for lower electronic states. rev-vdW-DF2's also tested for a magnet, and the other methods have spin only where it found one. In a bond or a structure the slab's atoms are marked (s) and the layer's (l), and z is from the slab's highest atom under the layer alone. Atoms count as bonded within 1.22 times the sum of their covalent radii plus 0.1 Å, and hollows of different stacking aren't told apart. Wavenumbers are with the slab held still, so by the reduced mass the stretch of a bond to one of its atoms is too low, by up to about half where that atom is much the lighter. The layer is held still too, so the stretch of a heavy atom's bond to one of its light atoms can be several times too low. The layer's copies are spectators, and whatever the equation names is added to them. Every structure has that same count, which stay whole on the slab but are arranged anew, and its energy is taken against the layer alone, as its own search arranged it, which needn't be the lowest way. What is added can squeeze the spectators into the rest of a small cell, which can cost more than on a wide face at this coverage. Only a metal atom that is added, bare or in a complex, may bond to spectators, and not if one of its ligands is their like. Any other bond to one counts as another species, and so as another step. Whether such a layer would form, or last at a process's temperature, isn't tested here. Each reactant and product is at its lowest found, in a cell of its own with the whole layer.", "the_layer_alone_in_rev-vdW-DF2": {"copies_by_their_bonds": {"C to 3 Rh": 4}}, "search": "The learned potential PET-MAD began 18 scans and 40 guesses with the bonds half made, tried tops in 80 further arrangements of the spectators, and refined the lowest. DFT tried 3 of its lowest paths, and a lower one may exist. Moves between sites, of the spectators too, are taken to be faster than the step.", "known_errors": ["Against 15 barriers of small molecules on Ru, Rh, Ir and NiAl, derived from measurements (three are those of functionals that match molecular beams, one of them RPBE), the mean absolute error was 0.41 eV (46% of the mean size) in rev-vdW-DF2, 0.50 (55%) in r²SCAN+rVV10, 0.35 (39%) in optB88-vdW and 0.16 (18%) in RPBE. On average rev-vdW-DF2 put the 7 from the gas 0.56 eV (77%) too low, the 5 splittings on the surface 0.29 eV (31%) too low and the 3 recombinations 0.28 eV (22%) too high. In rev-vdW-DF2, 29 differences between them of over 0.2 eV (0.87 on average) were 58% off, and 86% had the right sign. So rev-vdW-DF2 missed our pass mark (0.2 eV and 25%, with differences under 50% off and 85% right in sign). RPBE met it. Trends between faces are barely tested. No measured case had a halogen, a precursor or a large ligand, or was on Mo or a silicide.", "In all 26 whole reactions that were checked against tabulated enthalpies (of metal halides, carbonyls and RuO₄), all four methods put the way from the gaseous precursor to the film too far uphill, by a mean 1.6 to 1.9 eV a molecule (47% to 57% of the mean size). Their spread doesn't show this error, and how it's shared among the steps is unknown.", "That check is of clean faces. Among spectators only two values were checked, water's binding among O on Ru and CO's barrier to burning among O on Rh (with 0.44 of a layer, against the measured 0.5), and the mean absolute error was 0.18 eV (20% of the mean size) in rev-vdW-DF2, 0.33 (37%) in r²SCAN+rVV10, 0.18 (21%) in optB88-vdW and 0.27 (30%) in RPBE. These are too few for a pass.", "A lower arrangement may exist. A fragment that is no step's reactant has seldom had such a start.", "Of 161 random states and tops on covered faces, a search twice as long from another seed found one lower by over 0.1 eV for 29 (18%), by 1.12 eV at most, and only a higher one for 25. It found one for 1 of the 2 that had none.", "In 14 random cases with no spin in the narrower cells, VASP's r²SCAN+rVV10 gave the saddles' heights over their two ends within 0.008 eV of this program's on average (1.0% of their mean size), and 0.04 eV at worst."], "outcome": "The top is a saddle that was converged on DFT's forces, with a negative curvature along its mode. DFT relaxations from its two sides gave the structures before and after it. Those could stop at 0.05 eV/Å, so either may be a shelf and no true minimum.", "top_above_the_reactants_eV": {"covered": {"rev-vdW-DF2": 0.17, "r²SCAN+rVV10": 0.2, "optB88-vdW": 0.1, "RPBE": 0.01, "range": "0.19 eV, 158% of their mean size (0.10 eV without RPBE)"}}, "top_above_the_products_eV": {"covered": {"rev-vdW-DF2": 0.67, "r²SCAN+rVV10": 0.76, "optB88-vdW": 0.5, "RPBE": 0.26, "range": "0.50 eV, 91% of their mean size (0.26 eV without RPBE)"}}, "reaction_energy_eV": {"covered": {"rev-vdW-DF2": -0.5, "r²SCAN+rVV10": -0.56, "optB88-vdW": -0.4, "RPBE": -0.25, "range": "0.31 eV, 73% of their mean size (0.16 eV without RPBE)", "signs": "agree"}}, "rates": {"about": "By transition-state theory, at kT/h over the highest in free energy of the top and the two sides, with no tunnelling, diffusion or count of equivalent paths. Where two fragments meet, a constant is per site, and is to be multiplied by both coverages. The adsorbate's atoms vibrate harmonically on a rigid slab, with imaginary modes and those under 50 cm⁻¹ raised to that, which understates the entropy of what is loosely bound. They leave out the layer's own vibrations and the entropy of its arrangements.", "°C": [200, 300, 400], "forward": {"rev-vdW-DF2_zero_point_change_to_the_top_eV": -0.02, "rev-vdW-DF2_prefactor_over_the_top_at_300_°C_per_s": "1.1e+13", "log10_rate_constant_per_s": {"rev-vdW-DF2": [11.5, 11.8, 12.0], "r²SCAN+rVV10": [11.1, 11.5, 11.8], "optB88-vdW": [12.1, 12.3, 12.5], "RPBE": [13.0, 13.1, 13.1], "range": [1.9, 1.6, 1.3], "range_without_RPBE": [1.0, 0.8, 0.7]}}, "backward": {"rev-vdW-DF2_zero_point_change_to_the_top_eV": 0.01, "rev-vdW-DF2_prefactor_over_the_top_at_300_°C_per_s": "3.1e+13", "log10_rate_constant_per_s": {"rev-vdW-DF2": [6.3, 7.6, 8.5], "r²SCAN+rVV10": [5.3, 6.8, 7.8], "optB88-vdW": [8.0, 9.0, 9.7], "RPBE": [10.5, 11.1, 11.5], "range": [5.2, 4.3, 3.7], "range_without_RPBE": [2.7, 2.2, 1.9]}}}, "in_rev-vdW-DF2": {"apart": {"Rh(CO)4*": "Rh to 3 Rh; C to 3 Rh; C to 1 Rh (×2)", "Rh(CO)3*": "Rh to 3 Rh; C to 1 Rh (×2); C to 3 Rh", "CO*": "C to 3 Rh"}, "along_the_path": {"before": {"eV_against_the_top_on_the_structures_mesh": -0.18, "parting_Rh1–O3_Å": 2.37, "bonded": "Rh to 3 Rh; C to 3 Rh; C to 1 Rh (×2)"}, "top": {"eV_against_the_top_on_the_structures_mesh": 0.0, "parting_Rh1–O3_Å": 3.02, "bonded": "Rh to 3 Rh; C to 2 Rh; C to 1 Rh (×2)"}, "after": {"eV_against_the_top_on_the_structures_mesh": -0.11, "parting_Rh1–O3_Å": 3.81, "bonded": "Rh to 3 Rh; C to 3 Rh; C to 1 Rh (×2)"}}, "at_the_top": {"bonds_to_the_slab_Å": {"Rh1–Rh(s)": [2.66, 2.73, 2.77], "C2–Rh(s)": [1.99, 2.01], "C6–Rh(s)": [2.0], "C8–Rh(s)": [2.0]}, "own_bonds_Å": {"C2–O3": 1.18, "Rh1–C4": 1.92, "C4–O5": 1.15, "Rh1–C6": 2.01, "C6–O7": 1.18, "Rh1–C8": 1.98, "C8–O9": 1.18}, "bader_charge_e": -0.33, "bader_charges_e": {"Rh1": 0.43, "C2": 0.78, "O3": -1.06, "C4": 1.01, "O5": -1.07, "C6": 0.86, "O7": -1.06, "C8": 0.85, "O9": -1.07}, "work_function_eV": {"the_layer_alone": 6.57, "with_it": 6.51}, "wavenumbers_cm-1": "69i 41 53 58 67 75 88 140 174 217 218 274 336 345 360 371 380 391 403 433 436 450 510 1759 1792 1818 2044", "to_the_nearest_spectators_Å": ["O9–O(l) 3.46", "O9–O(l) 3.67", "C2–C(l) 3.76"], "structure_Å": "Rh1 0.00 0.00 2.23; C2 1.16 -2.86 1.46; O3 1.15 -2.76 2.64; C4 0.33 -0.09 4.12; O5 0.52 -0.12 5.25; C6 -1.87 -0.72 2.07; O7 -2.73 -0.95 2.84; C8 -0.41 1.92 2.00; O9 -0.69 2.82 2.71; Rh(s) -1.58 -0.77 0.09; Rh(s) 1.14 -0.77 -0.05; Rh(s) -0.21 1.61 0.03; Rh(s) -0.19 -3.12 0.00; Rh(s) 2.49 -3.12 0.00; O(l) -4.12 2.40 2.59; O(l) 2.47 4.68 2.54; C(l) 4.90 -2.96 1.90"}}, "notes": ["On the clean face's lowest proposed path DFT found no saddle, as it only falls towards the products, so there is no top to compare."], "notes_on_the_results": {"doubts": ["Rh(CO)4* has a ligand that touches its Rh only by another atom than the usual C, which is 2.73 Å away.", "Rh(CO)4* on the clean face has a ligand that touches its Rh only by another atom than the usual C, which is 2.77 Å away.", "Rh(CO)3* has a ligand that touches its Rh only by another atom than the usual C, which is 2.62 Å away.", "Rh(CO)3* on the clean face has a ligand that touches its Rh only by another atom than the usual C, which is 2.65 Å away."]}, "run_times": ["a search for a fragment's layers with the learned potential PET-MAD (104 atoms): 1,546 s on 16 vCPUs (AMD EPYC).", "anneals by molecular dynamics, and relaxations with a learned potential, and not DFT (72 atoms): 79 s on one shared H100.", "relaxations with a learned potential, and not DFT (72 atoms): 1 s on one shared H100.", "rev-vdW-DF2 relaxation of a slab in our DFT code, 4 runs (72 atoms): 45 to 141 s each on 16 vCPUs (AMD EPYC).", "rev-vdW-DF2 single point on a slab in our DFT code, with a search for lower electronic states, 3 runs (72 to 81 atoms): 24 to 284 s each on 16 vCPUs (AMD EPYC).", "a search for a fragment's poses with the learned potential PET-MAD (73 atoms): 843 s on 16 vCPUs (AMD EPYC).", "a search for a step's saddles with the learned potential PET-MAD, 2 runs (73 to 81 atoms): 1,020 to 2,584 s each on 16 vCPUs (AMD EPYC, Intel Xeon).", "a search for a fragment's poses among spectators with the learned potential PET-MAD (81 atoms): 513 s on 16 vCPUs (Intel Xeon).", "rev-vdW-DF2 search for a saddle and its ends in our DFT code, with the learned potential PET-MAD choosing the steps (81 atoms): 1,797 s on 16 vCPUs (Intel Xeon).", "r²SCAN+rVV10 single point on a slab in our DFT code, with a search for lower electronic states, 2 runs (72 to 81 atoms): 129 to 200 s each on 16 vCPUs (AMD EPYC).", "optB88-vdW single point on a slab in our DFT code, with a search for lower electronic states, 2 runs (72 to 81 atoms): 45 to 48 s each on 16 vCPUs (AMD EPYC).", "RPBE single point on a slab in our DFT code, with a search for lower electronic states, 2 runs (72 to 81 atoms): 36 to 41 s each on 16 vCPUs (AMD EPYC).", "rev-vdW-DF2 force constants of an adsorbate by finite differences in our DFT code, 2 runs (81 atoms): 528 to 1,550 s each on 16 vCPUs (AMD EPYC, Intel Xeon)."]}